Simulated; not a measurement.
{"title": "The resistivity that dilute N adds to OsSi (CsCl type)", "method": "Plane-wave PAW DFT in our DFT code, at 570 eV with a Fermi–Dirac smearing of 0.1 eV. In a small cell of 64 sites, r²SCAN relaxed each defect from one or more shaken starts with no symmetry, and the lowest end was searched for lower electronic and magnetic states in each functional but LAK, which is run without spin, and only where r²SCAN finds no moment. A moment that gains under 0.01 eV is dropped. That form, and up to two within 0.2 eV of it, were then relaxed with their symmetry held in a large cell of 216 sites at the crystal's own lattice, which chose between them. The resistivity is that of a lone defect in the infinite metal, to all orders in the large cell's self-consistent potential (on 3×3×3 k-points), and is averaged over its equivalent sites and orientations. One at.% is one defect for each 100 of the crystal's atoms. PBEsol, RPBE and LAK take the same structure, scaled to their own volume of the crystal. It's the cold, dilute limit, with no phonons, clusters or Kondo effect, and with no spin–orbit coupling unless that is named.", "our tests": "In our r²SCAN tests on about ten symmetric defects in six good metals, a denser mesh or a smearing of 0.04 eV changed the resistivity by at most 2%, and a cell of half the size by at most 4% (or 5% for one very weak scatterer). On 28 impurities' places, about twice as many fresh starts of the same kinds found nothing lower by more than about 0.01 eV, but other kinds of start often did. The functionals' spread is no bound on the error. Every guest between the sites also had a separate search, which began with it in a host atom's place. That found a lower form for about one in twelve, all in compounds, and their records give that form or tell of it. About half of all the guests between the sites also had a wider search in VASP, which led to a form lower than ours for about 4% of them, so some of the rest probably have one too. Where H, B, C, N, O, F, P, S, Cl or Ar stands for a host atom, it was also searched from farther off that site. That found a lower form or pair at about one site in five, as their records say. Other guests had that search only in a few roomy hosts. About 600 of the searched sites also had a wider search in VASP, which led to a still lower form or pair at about 4% of them, so some of the rest probably have one too.", "lab check": "This method passed its lab check on elemental metals. The main method differed from the measured residual resistivities of 67 solutes and vacancies, in 12 elemental metals, by 30% on average, where our limit for passing is 35%. The 6 vacancies were off by a factor of 1.6 on average (5 too high), and the 12 solutes in cobalt by a factor of 1.6 on average (11 too low). The worst was a magnetic solute, too low by a factor of 4.9 in r²SCAN, but within a quarter in three other functionals. The main method differed from 6 less certain values, among them Ru's only two, by a factor of 2.3 on average. We found no measurement for Rh, Ir or a compound.", "host": {"formula": "OsSi", "structure": "CsCl type", "space group": "Pm-3m (221)", "a, b and c in r²SCAN, Å": [2.936, 2.936, 2.936]}, "defects": [{"defect": "N between the sites", "the added resistivity in the dilute limit, in µΩ·cm per at.%, as a mean over directions": {"r²SCAN": 17.9, "PBEsol": 17.6, "RPBE": 17.1, "LAK": 18.6}, "the methods' range, as % of their mean": 8, "that resistivity from the small cell, in r²SCAN": {"relaxed": 18.9, "relaxed, with spin–orbit coupling": 34.3}, "the relaxed defect, in r²SCAN": {"nearest atoms' distances from it, Å (and those of their sites in the perfect crystal)": ["2 Si at 1.76 (1.47)"], "largest move of a host atom, Å": 0.29, "swelling of the crystal at a fixed number of sites, Å³, from the stress": 10.8, "Bader charge, e": -2.01, "host atoms' median Bader charges, e": {"Si": 1.09, "Os": -1.09}}, "search": {"starts": 5, "of which ended in this form": 5}, "doubts": ["Some of these results are doubtful; see the notes after them."], "notes_on_the_results": {"doubts": ["Spin–orbit coupling, which these values lack, raises the small cell's by 81%."]}}, {"defect": "N bound to a vacancy on the Si site", "the added resistivity in the dilute limit, in µΩ·cm per at.%, as a mean over directions": {"r²SCAN": 17.7, "PBEsol": 16.1, "RPBE": 15.5, "LAK": 18.5}, "the methods' range, as % of their mean": 18, "that resistivity from the small cell, in r²SCAN": {"relaxed": 17.8, "with the host's atoms left on their sites": 19.0, "relaxed, with spin–orbit coupling": 29.4}, "the relaxed defect, in r²SCAN": {"nearest atoms' distances from it, Å (and those of their sites in the perfect crystal)": ["1 Si at 1.72 (1.34)", "4 Os at 2.12 (2.08)"], "largest move of a host atom, Å": 0.39, "distance from the site's middle, Å": 1.6, "swelling of the crystal at a fixed number of sites, Å³, from the stress": 1.3, "Bader charge, e": -1.6, "host atoms' median Bader charges, e": {"Si": 1.09, "Os": -1.09}}, "search": {"starts": 6, "of which ended in this form": 4, "next lowest ends, in r²SCAN": [{"eV higher, in the small cell": 3.81, "nearest atoms": {"Si": 1, "Os": 4}, "shortest distance, Å": 1.77}]}, "doubts": ["Some of these results are doubtful; see the notes after them."], "notes_on_the_results": {"doubts": ["Spin–orbit coupling, which these values lack, raises the small cell's by 65%."]}}, {"defect": "N begun on the Os site, with a host atom displaced", "the added resistivity in the dilute limit, in µΩ·cm per at.%, as a mean over directions": {"r²SCAN": 27.2, "PBEsol": 26.3, "RPBE": 25.3, "LAK": 28.2}, "the methods' range, as % of their mean": 11, "that resistivity from the small cell, in r²SCAN": {"relaxed": 29.3, "with the host's atoms left on their sites": 20.4, "relaxed, with spin–orbit coupling": 47.0}, "the relaxed defect, in r²SCAN": {"nearest atoms' distances from it, Å (and those of their sites in the perfect crystal)": ["1 Si at 1.83 (1.76)", "1 Si at 1.83 (1.83)", "1 Si at 1.87 (3.43)"], "largest move of a host atom, Å": 1.59, "distance from the site's middle, Å": 1.05, "swelling of the crystal at a fixed number of sites, Å³, from the stress": 0.8, "Bader charge, e": -2.1, "host atoms' median Bader charges, e": {"Si": 1.09, "Os": -1.09}}, "search": {"starts": 10, "of which ended in this form": 4, "next lowest ends, in r²SCAN": [{"eV higher, in the large cell": 0.02, "nearest atoms": {"Si": 3, "Os": 1}, "shortest distance, Å": 1.79}, {"eV higher, in the large cell": 0.07, "nearest atoms": {"Si": 2, "Os": 1}, "shortest distance, Å": 1.73}]}, "doubts": ["Some of these results are doubtful; see the notes after them."], "notes_on_the_results": {"doubts": ["A host atom has moved 1.59 Å from its site, so the name says only how the defect began, and the method is less reliable for it.", "Spin–orbit coupling, which these values lack, raises the small cell's by 60%.", "Another form lies within 0.04 eV, and may be the real one."]}}], "where it sits": {"about": "Each place's energy over the lowest one's, in eV, with any host atom that it replaces returned to the crystal. Vibrations are left out, and this doesn't say how much dissolves. The energies depend on the host's chemical potentials, and are given at the two outer bounds, where one of its own point defects costs nothing. A compound that forms a second phase first can stop an eV or more short of either. A functional is left out if those defects lack it, or if in it they would form by themselves. A place that is lowest at both bounds is lowest at any composition, and otherwise these don't settle it. The host's own defects that set the bounds are from separate runs, with a smearing of 0.03 eV. From the small cell to the large one, the difference between the host's two chemical potentials moves in r²SCAN by about 0.9 eV at the bound that is rich in Os and 0.4 eV at the bound that is rich in Si, so these energies may not have converged.", "at the bound that is rich in Os": {"bound to a vacancy on the Si site": {"r²SCAN": 0.0, "PBEsol": 0.0, "RPBE": 0.0}}, "at the bound that is rich in Si": {"between the sites": {"r²SCAN": 2.28, "PBEsol": 2.06, "RPBE": 2.03}, "bound to a vacancy on the Si site": {"r²SCAN": 1.87, "PBEsol": 2.17, "RPBE": 1.92}, "begun on the Os site, with a host atom displaced": {"r²SCAN": 0.0, "PBEsol": 0.0, "RPBE": 0.0}}, "halfway between those": {"between the sites": {"r²SCAN": 1.48, "PBEsol": 0.98, "RPBE": 1.13}, "bound to a vacancy on the Si site": {"PBEsol": 0.0}, "begun on the Os site, with a host atom displaced": {"r²SCAN": 0.0, "PBEsol": 0.01, "RPBE": 0.0}}}, "series": ["The resistivity of N between the sites in conductors for wiring", "The resistivity of foreign atoms between the sites of OsSi (CsCl type)", "The resistivity of N in place of an atom in conductors for wiring", "The resistivity of foreign atoms on the Si site of OsSi (CsCl type)", "The resistivity of foreign atoms on the Os site of OsSi (CsCl type)"], "structures, in r²SCAN": {"crystal": {"primitive vectors, Å": [[2.936, 0.0, 0.0], [0.0, 2.936, 0.0], [0.0, 0.0, 2.936]], "atoms, Å": ["Si 0 0 0", "Os 1.468 1.468 1.468"], "supercell, in primitive vectors": [[3, 3, 3], [-3, 3, -3], [-3, 3, 3]]}, "N between the sites": {"place in the crystal, Å": [0.0, 0.0, 1.468], "nearest atoms, from there": ["N 0 0 0", "Si 0 0 1.761", "Si 0 0 -1.761", "Os -1.651 -1.49 0", "Os 1.651 1.49 0", "Os 1.651 -1.49 0", "Os -1.651 1.49 0", "Si 0 2.936 -1.443", "Si 0 2.936 1.443", "Si 0 -2.936 -1.443", "Si 0 -2.936 1.443", "Si 3.009 0 1.501", "Si 3.009 0 -1.501", "Si -3.009 0 1.501", "Si -3.009 0 -1.501", "Os 1.483 1.473 2.922", "Os 1.483 1.473 -2.922", "Os -1.483 -1.473 2.922", "Os -1.483 1.473 2.922", "Os 1.483 -1.473 2.922", "Os 1.483 -1.473 -2.922", "Os -1.483 -1.473 -2.922", "Os -1.483 1.473 -2.922"]}, "N bound to a vacancy on the Si site": {"place in the crystal, Å": [0.0, 0.0, 0.0], "nearest atoms, from there": ["N 0 1.601 0", "Os 1.494 1.436 -1.494", "Os 1.494 1.436 1.494", "Os -1.494 1.436 -1.494", "Os -1.494 1.436 1.494", "Os -1.493 -1.513 1.493", "Os 1.493 -1.513 1.493", "Os 1.493 -1.513 -1.493", "Os -1.493 -1.513 -1.493", "Si 0 -2.852 0", "Si 0 -0.076 2.881", "Si 0 -0.076 -2.881", "Si 2.881 -0.076 0", "Si -2.881 -0.076 0", "Si 0 3.323 0", "Si 2.926 -0.01 2.926", "Si 2.926 -0.01 -2.926", "Si -2.926 -0.01 2.926", "Si -2.926 -0.01 -2.926", "Si 2.928 -2.947 0", "Si -2.928 -2.947 0", "Si 0 -2.947 2.928", "Si 0 -2.947 -2.928", "Si 0 2.945 -2.957", "Si 2.957 2.945 0", "Si -2.957 2.945 0", "Si 0 2.945 2.957"]}, "N begun on the Os site, with a host atom displaced": {"place in the crystal, Å": [1.468, 1.468, 1.468], "nearest atoms, from there": ["Si 0.515 -0.617 -0.515", "N -0.74 -0.045 0.74", "Si -1.415 1.52 1.415", "Si 1.475 1.5 -1.475", "Si -1.465 1.535 -1.497", "Si 1.497 1.535 1.465", "Si -1.485 -1.54 1.485", "Si 1.574 -1.585 1.511", "Si -1.511 -1.585 -1.574", "Os -0.027 0.007 -2.836", "Os 2.836 0.007 0.027", "Os 0.015 -2.963 -0.015", "Os 0.004 0.002 2.975", "Os -2.975 0.002 -0.004", "Os 0.022 2.987 -0.022", "Os -2.93 2.935 0.013", "Os -0.013 2.935 2.93", "Os -2.938 -2.928 0.007", "Os -0.007 -2.928 2.938", "Os -2.942 -0.002 2.942", "Os 2.94 -0.008 2.948", "Os -2.948 -0.008 -2.94", "Os 2.946 0.028 -2.946", "Os 0 2.953 -2.95", "Os 2.95 2.953 0", "Os 2.976 -2.976 0.027", "Os -0.027 -2.976 -2.976"]}}, "run_times": ["r²SCAN relaxation of the perfect crystal in our DFT code (2 atoms): 9 s on 8 vCPUs (AMD EPYC).", "r²SCAN relaxations from several starts, without symmetry, in our DFT code, 3 runs (64 to 65 atoms): 893 to 2,692 s each on 16 vCPUs (AMD EPYC, Intel Xeon).", "r²SCAN search for lower electronic states in our DFT code, 3 runs (64 to 65 atoms): 570 to 1,487 s each on 16 vCPUs (Intel Xeon, Intel Xeon 6975P-C).", "PBEsol stresses of the perfect crystal, for its volume, in our DFT code (2 atoms): 15 s on 8 vCPUs (AMD EPYC).", "PBEsol search for lower electronic states in our DFT code, 3 runs (64 to 65 atoms): 169 to 377 s each on 16 vCPUs (AMD EPYC, Intel Xeon, Intel Xeon 6975P-C).", "RPBE stresses of the perfect crystal, for its volume, in our DFT code (2 atoms): 14 s on 8 vCPUs (AMD EPYC).", "RPBE search for lower electronic states in our DFT code, 3 runs (64 to 65 atoms): 202 to 835 s each on 16 vCPUs (Intel Xeon, Intel Xeon 6975P-C).", "r²SCAN relaxation in our DFT code, 5 runs (216 to 217 atoms): 270 to 2,209 s each on 16 vCPUs (AMD EPYC, AMD EPYC 9R45, Intel Xeon, Intel Xeon 6975P-C).", "r²SCAN residual resistivity in our DFT code, 8 runs (64 to 217 atoms): 51 to 682 s each on 16 vCPUs (AMD EPYC, AMD EPYC 9755, AMD EPYC 9R45, Intel Xeon, Intel Xeon 6975P-C).", "PBEsol residual resistivity in our DFT code, 3 runs (216 to 217 atoms): 357 to 511 s each on 16 vCPUs (AMD EPYC, Intel Xeon).", "RPBE residual resistivity in our DFT code, 3 runs (216 to 217 atoms): 290 to 911 s each on 16 vCPUs (AMD EPYC, Intel Xeon, Intel Xeon 6975P-C).", "LAK stresses of the perfect crystal, for its volume, in our DFT code (2 atoms): 14 s on 8 vCPUs (AMD EPYC).", "LAK residual resistivity in our DFT code, 2 runs (216 to 217 atoms): 568 to 871 s each on 16 vCPUs (Intel Xeon, Intel Xeon Platinum 8488C).", "r²SCAN+SOC residual resistivity in our DFT code, 3 runs (64 to 65 atoms): 766 to 984 s each on 16 vCPUs (AMD EPYC 9755, Intel Xeon 6975P-C).", "r²SCAN single point on the perfect supercell in our DFT code, 2 runs (64 to 216 atoms): 14 to 44 s each on 16 vCPUs (AMD EPYC, Intel Xeon 6975P-C).", "PBEsol single point on the perfect supercell in our DFT code (216 atoms): 27 s on 16 vCPUs (AMD EPYC).", "RPBE single point on the perfect supercell in our DFT code (216 atoms): 22 s on 16 vCPUs (AMD EPYC 9R45).", "r²SCAN stresses of the perfect crystal, for its volume, in our DFT code (2 atoms): 15 s on 8 vCPUs (AMD EPYC).", "LAK residual resistivity in our DFT code, in which at least one calculation stopped for want of memory: 488 s on 16 vCPUs (Intel Xeon).", "LAK residual resistivity in our DFT code (216 atoms): 29 s on one H100."]}